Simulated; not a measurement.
{"formula": "Cr2SiB2", "space_group": "Cmmm", "property": "Bader charges", "method": {"name": "r²SCAN, with Bader's analysis of the density", "program": "our DFT code", "known_error": "In our tests on over 100 crystals, our DFT code's and VASP's mean charges of an element differed by 0.01 e in the median, and by about 0.3 e at most, in perchlorates, where our DFT code's match a calculation with all the electrons."}, "notes": ["A Bader charge is not an oxidation state: in a salt it's usually smaller, and in an alloy it also counts how the atoms share the space.", "Our own script averages the atoms' charges, and gives any maximum of the density on a bond between two like atoms of a non-metal or metalloid to those atoms.", "Electrons between the atoms, as in an electride, count as an atom's unless the density has a maximum there.", "The remaining notes are on the crystal's structure and ground state.", "r²SCAN puts the magnetic metals Cr, Fe and Co too low in energy beside many of their compounds, so one that has been made can seem unstable, most of all where that element is among its competing phases."], "values": {"mean_charges_e": {"Cr": 0.7, "Si": 0.45, "B": -0.93}, "mean_basin_volumes_Å3": {"Cr": 8.7, "Si": 10.7, "B": 7.8}}, "structure": {"cell": {"a": 2.899, "b": 10.392, "c": 2.903}, "sites": [["Cr", "4i", 0, 0.1389, 0], ["Si", "2c", 0.5, 0, 0.5], ["B", "4j", 0, 0.2957, 0.5]], "relaxed_in": "r²SCAN", "starting_structure": "a calculated one, made by putting other elements into a structure from the Materials Project or the Crystallography Open Database and relaxing it with the learned potential PET-OMat"}, "ground_state": {"method": "r²SCAN", "program": "our DFT code", "energy_above_hull_meV_per_atom": 30, "magnetic_order": "none"}, "run_times": {"this_property": ["Our DFT code, r²SCAN single point with Bader charges (5 atoms, 1,944 k-points): 19 s on 4 vCPUs (AMD EPYC)."]}}